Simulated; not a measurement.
{"formula": "SrCaAl4O8", "space_group": "Imm2", "property": "band gap under pressure", "method": {"name": "r²SCAN, from cells of slightly less and more volume with the shape and atoms relaxed, at 0 K", "program": "dft", "known_error": "In our tests of r²SCAN on nine mostly stiff crystals without moments, the gap's dE/d ln V was on average 1.0 eV from the measured one and its dE/dP 7 meV per GPa, though a soft crystal's error per GPa can be many times that."}, "notes": ["The remaining notes are on the crystal's structure and ground state.", "The gap in r²SCAN is typically 20 to 30% too narrow, by our tests."], "values": {"gap_slope_with_pressure_meV_per_GPa": 57.1, "gap_slope_with_log_volume_eV": -5.49, "least_direct_gap_slope_with_log_volume_eV": -5.25, "hydrostatic_bulk_modulus_GPa": 96.1}, "structure": {"cell": {"a": 7.99, "b": 8.928, "c": 4.985}, "sites": [["Sr", "2a", 0, 0, 0], ["Ca", "2b", 0, 0.5, 0.4485], ["Al", "8e", 0.2084, 0.3336, 0.9738], ["O", "4c", 0.1969, 0, 0.5865], ["O", "4d", 0, 0.3309, 0.0776], ["O", "8e", 0.2127, 0.3308, 0.6204]], "relaxed_in": "r²SCAN", "starting_structure": "a calculated one, made by putting other elements into a structure from the Materials Project or the Crystallography Open Database and relaxing it with the learned potential PET-OMat"}, "ground_state": {"method": "r²SCAN", "program": "dft", "energy_above_hull_meV_per_atom": 7, "band_gap_eV": 5.04, "magnetic_order": "none"}, "notes_on_the_results": {"notes": ["With 2% less and more volume (steps of 0.02 in ln V), and the shape and atoms relaxed, the pressure changes by +2.02 and −1.83 GPa, which is a bulk modulus of 96.1 GPa. Each 1% of volume changes a by 0.40%, b by 0.24% and c by 0.35%.", "The r²SCAN gap changes by +110 meV when squeezed and by −109 meV when stretched, so dE/d ln V is −5.49 eV and dE/dP is 57.1 meV per GPa.", "The least direct gap changes by +106 meV when squeezed and by −104 meV when stretched, so its dE/d ln V is −5.25 eV and its dE/dP is 54.6 meV per GPa."]}, "run_times": {"this_property": ["r²SCAN relaxation in a fixed cell, 8 runs (14 atoms, 256 k-points): from 7 s (2 steps) to 22 s (5 steps) on 16 vCPUs, summing to 1.9 min.", "r²SCAN single point with band energies, 3 runs (14 atoms, bands at 35 k-points): from 13 s (72 k-points) to 15 s (45 k-points) on 4 vCPUs (AMD EPYC), summing to 43 s.", "Together these used 33 vCPU-minutes."]}}